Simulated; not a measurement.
{"series": "added H (1/4 for each (1×1) cell), on bare fcc (100) faces of the class: metal", "what_changes": "the material, and with it the slab's cell and thickness", "about": "These values are gathered from the members' own records, and the series may have further members that aren't given here. A pair of members is compared in the methods that have both. The methods disagree on it if two put it in opposite orders, each by more than any stated margin, and it's otherwise too close to tell if one is within that margin. Signs are counted likewise. A percentage is null where the mean size is within the margin. Agreement between methods doesn't show that they're right.", "quantities": [{"quantity": "the mean energy of 1/2 H₂(g) → H(surface), in eV", "methods_and_checks": [{"for": ["bare Ag(100), at 3.0 per nm²", "bare Al(100), at 3.1 per nm²", "bare Au(100), at 3.0 per nm²", "bare Cu(100), at 3.9 per nm²", "bare Ir(100), at 3.4 per nm²", "bare Pd(100), at 3.3 per nm²", "bare Rh(100), at 3.5 per nm²"], "about": "r²SCAN+rVV10, on the lowest structures that a search on learned potentials and DFT's relaxations found. A mean or a change counts from the starting surface. RPBE and rev-vdW-DF2 are single points on the r²SCAN+rVV10 structures and lattice, and of those only rev-vdW-DF2 has dispersion. The cell keeps the untreated lattice, so a modified layer can be strained. Energies have no zero-point, thermal or spin–orbit terms, and none is a barrier. Against measurements, r²SCAN+rVV10 overbound atoms on metals by a mean 12% of their bonds (28% for halogens), where RPBE erred by 5%, and its shifts of levels were off by 38%. Both missed our marks."}, {"for": ["bare Ni(100), at 4.2 per nm²"], "about": "r²SCAN+rVV10, on the lowest structures that a search on learned potentials and DFT's relaxations found. A mean or a change counts from the starting surface. The cell keeps the untreated lattice, so a modified layer can be strained. Energies have no zero-point, thermal or spin–orbit terms, and none is a barrier. Against measurements, r²SCAN+rVV10 overbound atoms on metals by a mean 12% of their bonds (28% for halogens), where RPBE erred by 5%, and its shifts of levels were off by 38%. Both missed our marks."}], "members": [{"member": "bare Ag(100), at 3.0 per nm²", "note": "The added atoms lie on the surface, and break none of its back bonds.", "r²SCAN+rVV10": 0.18, "RPBE": 0.43, "rev-vdW-DF2": 0.29}, {"member": "bare Al(100), at 3.1 per nm²", "note": "The added atoms lie on the surface, and break none of its back bonds.", "r²SCAN+rVV10": -0.02, "RPBE": 0.16, "rev-vdW-DF2": 0.04}, {"member": "bare Au(100), at 3.0 per nm²", "note": "The added atoms lie on the surface, and break none of its back bonds.", "r²SCAN+rVV10": -0.02, "RPBE": 0.23, "rev-vdW-DF2": 0.07}, {"member": "bare Cu(100), at 3.9 per nm²", "note": "The added atoms lie on the surface, and break none of its back bonds.", "r²SCAN+rVV10": -0.26, "RPBE": 0.02, "rev-vdW-DF2": -0.1}, {"member": "bare Ir(100), at 3.4 per nm²", "note": "The added atoms lie on the surface, and break none of its back bonds.", "r²SCAN+rVV10": -0.82, "RPBE": -0.52, "rev-vdW-DF2": -0.66}, {"member": "bare Ni(100), at 4.2 per nm²", "note": "Back bonds broken in the cell: 8. Added atoms that lie beneath a neighbour: 0. Atoms other than H, N, O, S and halogens that lie over 1.2 Å from the starting places that they best match: 4 Ni (up to 1.3 Å). New bonds among the surface's own atoms: 8 Ni–Ni. A structure with no broken back bond, and no added atom beneath a neighbour, is within 0.01 eV for each added atom, which is too near to rank. Its own record lists a doubt.", "r²SCAN+rVV10": -0.62, "RPBE": -0.44, "rev-vdW-DF2": -0.48}, {"member": "bare Pd(100), at 3.3 per nm²", "note": "The added atoms lie on the surface, and break none of its back bonds. Its own record lists a doubt.", "r²SCAN+rVV10": -0.57, "RPBE": -0.32, "rev-vdW-DF2": -0.48}, {"member": "bare Rh(100), at 3.5 per nm²", "note": "The added atoms lie on the surface, and break none of its back bonds. Its own record lists a doubt.", "r²SCAN+rVV10": -0.64, "RPBE": -0.36, "rev-vdW-DF2": -0.52}], "agreement": {"margin": 0.03, "RPBE against r²SCAN+rVV10": {"on_each_member's_sign": {"agree": 5, "disagree": 0, "too_close_to_tell": 3}, "on_each_pair's_order": {"agree": 26, "disagree": 0, "too_close_to_tell": 2}, "mean_difference": 0.246, "mean_absolute_difference_as_percent_of_the_mean_size": 62.9, "mean_absolute_difference_in_changes_between_members_as_percent_of_their_mean_size": 11.7}, "rev-vdW-DF2 against r²SCAN+rVV10": {"on_each_member's_sign": {"agree": 6, "disagree": 0, "too_close_to_tell": 2}, "on_each_pair's_order": {"agree": 25, "disagree": 0, "too_close_to_tell": 3}, "mean_difference": 0.116, "mean_absolute_difference_as_percent_of_the_mean_size": 29.7, "mean_absolute_difference_in_changes_between_members_as_percent_of_their_mean_size": 9.9}}}, {"quantity": "the change of the work function, in eV", "methods_and_checks": [{"for": ["bare Ag(100), at 3.0 per nm²", "bare Al(100), at 3.1 per nm²", "bare Au(100), at 3.0 per nm²", "bare Cu(100), at 3.9 per nm²", "bare Ir(100), at 3.4 per nm²", "bare Pd(100), at 3.3 per nm²", "bare Rh(100), at 3.5 per nm²"], "about": "r²SCAN+rVV10, on the lowest structures that a search on learned potentials and DFT's relaxations found. A mean or a change counts from the starting surface. RPBE and rev-vdW-DF2 are single points on the r²SCAN+rVV10 structures and lattice, and of those only rev-vdW-DF2 has dispersion. The cell keeps the untreated lattice, so a modified layer can be strained. Energies have no zero-point, thermal or spin–orbit terms, and none is a barrier. Against measurements, r²SCAN+rVV10 overbound atoms on metals by a mean 12% of their bonds (28% for halogens), where RPBE erred by 5%, and its shifts of levels were off by 38%. Both missed our marks."}, {"for": ["bare Ni(100), at 4.2 per nm²"], "about": "r²SCAN+rVV10, on the lowest structures that a search on learned potentials and DFT's relaxations found. A mean or a change counts from the starting surface. The cell keeps the untreated lattice, so a modified layer can be strained. Energies have no zero-point, thermal or spin–orbit terms, and none is a barrier. Against measurements, r²SCAN+rVV10 overbound atoms on metals by a mean 12% of their bonds (28% for halogens), where RPBE erred by 5%, and its shifts of levels were off by 38%. Both missed our marks. A rebuilt layer's shift of levels depends on the structure that its search ended in, which all the methods share. In 76 such layers a second search moved it by a mean 22% (0.24 eV) in r²SCAN+rVV10, and by up to 2 eV, with a change of sign. It moved 78 plain overlayers' shifts by a mean 4%, and seven of those by 0.05 to 0.5 eV."}], "members": [{"member": "bare Ag(100), at 3.0 per nm²", "r²SCAN+rVV10": -0.01, "RPBE": 0.0, "rev-vdW-DF2": 0.0}, {"member": "bare Al(100), at 3.1 per nm²", "r²SCAN+rVV10": -0.06, "RPBE": -0.05, "rev-vdW-DF2": -0.04}, {"member": "bare Au(100), at 3.0 per nm²", "r²SCAN+rVV10": 0.02, "RPBE": 0.03, "rev-vdW-DF2": 0.01}, {"member": "bare Cu(100), at 3.9 per nm²", "r²SCAN+rVV10": 0.0, "RPBE": 0.01, "rev-vdW-DF2": 0.0}, {"member": "bare Ir(100), at 3.4 per nm²", "r²SCAN+rVV10": -0.06, "RPBE": -0.04, "rev-vdW-DF2": -0.06}, {"member": "bare Ni(100), at 4.2 per nm²", "note": "Its own record lists a doubt.", "r²SCAN+rVV10": -0.17, "RPBE": 0.0, "rev-vdW-DF2": 0.0}, {"member": "bare Pd(100), at 3.3 per nm²", "note": "Its own record lists a doubt.", "r²SCAN+rVV10": 0.2, "RPBE": 0.18, "rev-vdW-DF2": 0.15}, {"member": "bare Rh(100), at 3.5 per nm²", "note": "Its own record lists a doubt.", "r²SCAN+rVV10": 0.15, "RPBE": 0.15, "rev-vdW-DF2": 0.12}], "agreement": {"margin": 0.03, "RPBE against r²SCAN+rVV10": {"on_each_member's_sign": {"agree": 4, "disagree": 0, "too_close_to_tell": 4}, "on_each_pair's_order": {"agree": 18, "disagree": 2, "too_close_to_tell": 8}, "mean_difference": 0.0262, "mean_absolute_difference_as_percent_of_the_mean_size": 37.3, "mean_absolute_difference_in_changes_between_members_as_percent_of_their_mean_size": 36.8}, "rev-vdW-DF2 against r²SCAN+rVV10": {"on_each_member's_sign": {"agree": 4, "disagree": 0, "too_close_to_tell": 4}, "on_each_pair's_order": {"agree": 18, "disagree": 2, "too_close_to_tell": 8}, "mean_difference": 0.0137, "mean_absolute_difference_as_percent_of_the_mean_size": 43.3, "mean_absolute_difference_in_changes_between_members_as_percent_of_their_mean_size": 47.6}}}]}